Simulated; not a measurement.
{"formula": "Sc2Pt2Ga3Al", "space_group": "Cm", "property": "electric field gradients and quadrupole couplings", "method": {"name": "r²SCAN", "program": "dft", "known_error": "These runs use's own PAW data, which differ from the ground state's."}, "notes": ["The gradients are for atoms at rest. Vzz is the tensor's principal value of largest size. A coupling is the size of eQVzz/h, for the isotope's tabulated quadrupole moment Q (Stone, IAEA, INDC(NDS)-0833, 2021). A site's number counts its element's sites in the structure's order.", "Spin–orbit coupling is left out, which can move the gradients at and beside Pt. In our tests it moved some heavy elements' by next to nothing, and Bi's in Bi₂Se₃ by over half."], "caution": "Some of these results are doubtful; see the notes after them.", "values": {"sites": {"Sc1": {"Vzz_1e21_V_per_m2": -3.6, "asymmetry": 0.74, "isotope": "45Sc", "quadrupole_coupling_size_MHz": 19.2, "highest_NQR_line_MHz": 3.86}, "Sc2": {"Vzz_1e21_V_per_m2": 3.19, "asymmetry": 0.91, "isotope": "45Sc", "quadrupole_coupling_size_MHz": 17.0, "highest_NQR_line_MHz": 3.31}, "Pt1": {"Vzz_1e21_V_per_m2": 12.9, "asymmetry": 0.07, "Vzz_axis": "along c"}, "Pt2": {"Vzz_1e21_V_per_m2": 13.5, "asymmetry": 0.36, "Vzz_axis": "at 41° to its shortest bond (to Al)"}, "Ga1": {"Vzz_1e21_V_per_m2": 3.46, "asymmetry": 0.47, "isotope": "69Ga", "quadrupole_coupling_size_MHz": 14.3, "highest_NQR_line_MHz": 7.41}, "Ga2": {"Vzz_1e21_V_per_m2": 1.95, "asymmetry": 0.04, "isotope": "69Ga", "quadrupole_coupling_size_MHz": 8.05, "highest_NQR_line_MHz": 4.03}, "Ga3": {"Vzz_1e21_V_per_m2": 3.84, "asymmetry": 0.16, "isotope": "69Ga", "quadrupole_coupling_size_MHz": 15.9, "highest_NQR_line_MHz": 7.98}, "Al": {"Vzz_1e21_V_per_m2": 1.61, "asymmetry": 0.17, "isotope": "27Al", "quadrupole_coupling_size_MHz": 5.69, "highest_NQR_line_MHz": 1.7}}}, "structure": {"cell": {"a": 9.744, "b": 4.207, "c": 6.616, "beta": 90.29}, "sites": [["Sc", "2a", 0, 0, 0], ["Sc", "2a", 0.1616, 0, 0.5055], ["Pt", "2a", 0.2836, 0, 0.0022], ["Pt", "2a", 0.8735, 0, 0.5034], ["Ga", "2a", 0.4504, 0, 0.7022], ["Ga", "2a", 0.4527, 0, 0.2996], ["Ga", "2a", 0.7082, 0, 0.7997], ["Al", "2a", 0.7194, 0, 0.1991]], "relaxed_in": "r²SCAN", "starting_structure": "a calculated one from the Open Quantum Materials Database"}, "ground_state": {"method": "r²SCAN", "program": "dft", "energy_above_hull_meV_per_atom": 17, "magnetic_order": "none"}, "notes_on_the_results": {"notes": ["By Löwdin's projections in the DFT code, Pt1's d orbitals hold 8.97 electrons, and dxy + dx²−y² − (dxz + dyz)/2 − dz² is +0.02, with z along the axis of Vzz; Pt2's d orbitals hold 8.97 electrons, and dxy + dx²−y² − (dxz + dyz)/2 − dz² is +0.02, with z along the axis of Vzz. These counts move charge from anions to cations, so they compare only between sites with like neighbours, and to about 0.03 electron. A positive imbalance makes Vzz more positive, but uneven p orbitals, which aren't counted, often outweigh it.", "The gradient at Pt1 and Pt2 is what is left of large parts that cancel.", "At Sc1, Sc2, Ga1, Ga2, Ga3 and Al, a coarser mesh of k-points may change the gradient by up to a quarter, or by 0.04 × 10²¹ V/m² where it is small.", "We haven't compared a gradient at Pt1 and Pt2 with measurement, so the known error doesn't cover it.", "Where the asymmetry is near 1, Vzz's sign and axis say little."]}, "run_times": {"this_property": ["r²SCAN single point with electric field gradients (8 atoms, 3,240 k-points): 1.7 min on 16 vCPUs (Intel Xeon).", "r²SCAN single point with electric field gradients on a coarser k-mesh as a check (8 atoms, 1,350 k-points): 2.4 min on 4 vCPUs (Intel Xeon).", "r²SCAN single point (8 atoms, 750 k-points): 29 s on 16 vCPUs (AMD EPYC).", "Together these used 45 vCPU-minutes."]}}